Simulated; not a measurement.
{"formula": "V2MnGa", "space_group": "Immm", "property": "magnetocrystalline anisotropy and orbital moments", "method": {"name": "r²SCAN with spin–orbit coupling, in the projected form, by second variation, summed by tetrahedra", "program": "dft", "known_error": "On 20 ferromagnetic metals in our tests, given their measured structures and orders, it had the measured easy direction for 16 and the anisotropy constant within a factor of two for 10, but another order can reverse its sign. r²SCAN has no unique form for spins that can tilt. On 60 random magnets with small cells, in the DFT code but with smearing, older PAW data and coarser k-meshes, the spin–orbit part in its multicollinear form, which we trust less, differed from the projected form's by a median of 21%, and had the other sign for 6. In the projected form, second variation came within 10% of self-consistent runs for 56 of the 58 of those that had both."}, "notes": ["In the calculated order, spins are opposed in all of the Mn–V pairs at 2.58 Å and in all of the V–V pairs at 2.61 Å. The real crystal's pattern can be another.", "The anisotropy is for 0 K, and includes the dipolar energy. We haven't tested the orbital moments against measurements.", "The remaining notes are on the crystal's structure and ground state.", "r²SCAN can give a metal moments that are too large, or that the real one lacks, and can choose the wrong order.", "r²SCAN's large moments on V made several metals' volumes over 5% too large in our tests."], "structure": {"cell": {"a": 3.18, "b": 4.133, "c": 8.375}, "sites": [["V", "4i", 0, 0, 0.2425], ["Mn", "2b", 0, 0.5, 0.5], ["Ga", "2d", 0.5, 0, 0.5]], "relaxed_in": "r²SCAN", "starting_structure": "a calculated one from the Alexandria database"}, "values": {"anisotropy_constant_MJ_per_m3": 0.22, "anisotropy_energy_meV_per_magnetic_atom": 0.025, "easy_axis": "b", "hard_axis": "c", "direction_is_clear_of_the_k_point_error": true, "orbital_moments_μB": {"spins along b": {"V": -0.027, "Mn": 0.011}, "spins along a": {"V": -0.023, "Mn": 0.011}}}, "ground_state": {"method": "r²SCAN", "program": "dft", "energy_above_hull_meV_per_atom": 41, "magnetic_order": "antiferromagnetic"}, "notes_on_the_results": {"notes": ["Spin–orbit coupling is added to the collinear state by second variation. In r²SCAN the spin moments within atomic spheres are V ±1.54, Mn ±3.05, Ga ±0.05 μB. The magnetic atoms are taken to be those of V and Mn.", "The easiest direction is b. Spins along a cost 0.0254 meV per magnetic atom more, and along c, the hardest, 0.0649. The barrier between the first two is K = 0.222 MJ/m³, to within about 0.014 from the k-points and how they are summed.", "In meV per magnetic atom, the energy along a less that along b is made of +0.0134 from spin–orbit coupling in second variation with smearing, −0.0003 from removing the smearing and +0.0123 from the dipolar fields between the atoms (without a sample's shape). Half the change in each element's spin–orbit energy is V +0.0068, Mn +0.0087, Ga −0.0026. That splits what two elements cause together equally between them, and would add up to the first part if second order were exact.", "Orbital moments are means over a site's atoms, projected on orthogonalised (Löwdin) atomic orbitals, in second variation, and positive where parallel to the atom's spin.", "The dipolar part is summed over the spin density of the run without spin–orbit coupling. It leaves out each atom's field on itself, taking an atom to be all the points that lie nearest to it. With touching spheres as the atoms, it would be +0.0129 meV per magnetic atom, in place of +0.0123.", "In its projected form, r²SCAN sees the spin density only along the direction that is being tested, so a tilt of the spins away from that direction has no exchange field.", "The finest k-mesh has 3,920 points. The directions' energies are summed on it by tetrahedra, which have no smearing but converge more slowly with the k-mesh. The density, the spin and orbital moments and the elements' shares have a Gaussian smearing of 0.1 eV. The PAW data and the cutoff, of 528 eV, are the defaults of the DFT code."]}, "run_times": {"this_property": ["r²SCAN single point (8 atoms, 490 k-points, spin-polarised): 35 s on 4 vCPUs (Intel Xeon).", "NumPy and SciPy, dipolar sum over the spin density: 6 s on 4 vCPUs (Intel Xeon).", "r²SCAN single point with force-theorem magnetic anisotropy, continued from the converged state (8 atoms, 490 k-points, 3,920-point k-mesh for the non-self-consistent bands, spin-polarised): 7.8 min on 4 vCPUs (Intel Xeon).", "Together these used 34 vCPU-minutes."]}}